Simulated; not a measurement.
{"formula": "NiGaV3Se8", "space_group": "R3m", "property": "surface energy and work function", "of": {"face": "(0 0 0 1)", "terminations": ["Ni, with 3 Se at 1.36 Å beneath it as cut", "Ga, with Se at 0.69 Å beneath it as cut"]}, "method": {"name": "r²SCAN on a slab", "program": "dft", "known_error": "In our r²SCAN tests on four faces of Fe and Ni, work functions were 0.25 to 1.0 eV too low, and Fe's mean surface energy matched measurement; other magnets' are untested."}, "notes": ["The surface stress is rough: in our test on one face of a metal, it went from 0.8 to 1.9 N/m with the mesh and the thickness.", "The moments are sizes, for each element's outermost atoms, however deep those lie. Each is within a sphere whose radius is about 0.4 of its atom's shortest bond, so a change in that bond at the face changes the value by that alone.", "The cut breaks 6.6 Ni–Se (2.52 Å) and 2.2 Ga–Se (2.43 Å) bonds per nm², for the two new faces together.", "The slab's two sides differ, so its energy and stress are their means, and any pair of numbers is in the order of the terminations.", "The slab is bare and stoichiometric. A learned potential (PET-OMat) chose its cut and starting positions, from which r²SCAN relaxed it, with its middle held. A reconstruction may have been missed, and no other thickness was tried.", "The remaining notes are on the crystal's structure and ground state.", "r²SCAN's large moments can open a gap in a chalcogenide or pnictide of Fe, Co or Ni that is really a metal, as FeSe is, though a real gap may also be over twice as wide.", "r²SCAN can choose the wrong magnetic order, or give one to a crystal that really has none."], "caution": "Some of these results are doubtful; see the notes after them.", "values": {"mean_surface_energy_J_per_m2": 0.35, "work_function_eV": [5.21, 5.48], "mean_tensile_surface_stress_averaged_over_directions_N_per_m": 0.0, "outer_atoms_move_out_from_slab_middle_A": [{"Ni": -0.93}, {"Ga": -1.0}], "moment_within_spheres_of_topmost_atoms_μB": [{"Ni": 0.33, "V": 1.23}, {"Ni": 1.0, "V": 1.5}], "their_moment_within_spheres_in_the_crystal_μB": [{"Ni": 1.02, "V": 1.54}, {"Ni": 1.02, "V": 1.54}]}, "structure": {"cell": {"a": 7.232, "c": 17.883}, "sites": [["Ni", "3a", 0, 0, 0], ["Ga", "3a", 0, 0, 0.3799], ["V", "9b", 0.1434, 0.8566, 0.8439], ["Se", "3a", 0, 0, 0.2439], ["Se", "3a", 0, 0, 0.7518], ["Se", "9b", 0.1521, 0.8479, 0.0923], ["Se", "9b", 0.1671, 0.8329, 0.5908]], "relaxed_in": "r²SCAN", "starting_structure": "a calculated one, made by putting other elements into a structure from the Materials Project or the Crystallography Open Database and relaxing it with the learned potential PET-OMat", "slab": {"atoms": 26, "thickness_A": 11.9, "surface_cell": {"a": 7.23, "b": 7.23, "gamma": 120.0}}}, "ground_state": {"method": "r²SCAN", "program": "dft", "energy_above_hull_meV_per_atom": 5, "magnetic_order": "antiferromagnetic", "kind_of_order_is_decided_in_this_method": false}, "notes_on_the_results": {"notes": ["Those differ slightly, which adds to the error of any difference between the runs, and can by itself fail a check.", "The slab was started in the crystal's magnetic order, and no other was tried, but the spins of some Ni atoms near a face turned over.", "The atoms of so soft a crystal can stay where the learned potential left them, with forces under the limit, so the outer atoms' moves are unsure.", "The remaining notes are on the crystal's structure and ground state.", "The magnetic order is undecided, since the lowest states are too close to rank with confidence.", "The Ni ions lie on a symmetry axis and, by a rough count from the net moment, may have their d level partly filled, and no run started from a Jahn–Teller distortion that alternates from ion to ion. So r²SCAN could have missed a gap that needs such a distortion, or an order of the orbitals or charges."]}, "run_times": {"this_property": ["The learned potential PET-OMat, first guess at the structure, which DFT may not use (26 atoms): 13 s on 4 vCPUs (AMD EPYC).", "The learned potential PET-OMat, screening and relaxations of candidate slabs, 3 runs (at most 96 atoms): from 2.0 min (1 face) to 2.8 min (7 faces) on 16 vCPUs, summing to 7.4 min.", "r²SCAN relaxation in a fixed cell, 2 runs (52 atoms, 15 k-points, spin-polarised, cell with vacuum): 2.3 min (7 steps) and 2.3 min (6 steps) on 16 vCPUs (AMD EPYC).", "r²SCAN single point, 6 runs (spin-polarised): from 38 s (26 atoms, 64 k-points, cell with vacuum) to 4.4 min (26 atoms, 416 k-points) on 16 vCPUs, summing to 15 min.", "r²SCAN single point with band energies (52 atoms, 32 k-points, bands at 14 k-points, spin-polarised, cell with vacuum): 2.6 min on 16 vCPUs (AMD EPYC).", "r²SCAN relaxation in a fixed cell (26 atoms, 25 k-points, spin-polarised, cell with vacuum, 6 steps): 5.8 min on 16 vCPUs (AMD EPYC).", "Together these used 9.5 vCPU-hours.", "These runs were for 3 cuts of its faces together."]}}